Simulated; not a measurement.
{"series": "Added O atoms in amorphous In–Ga oxide (In:Ga = 3:1)", "what_changes": "the site", "about": "These values are gathered from the members' own records, and the series may have further members that aren't given here. A pair of members is compared in the methods that have both. The methods disagree on it if two put it in opposite orders, each by more than any stated margin, and it's otherwise too close to tell if one is within that margin. Signs are counted likewise. A percentage is null where the mean size is within the margin. Agreement between methods doesn't show that they're right.", "quantities": [{"quantity": "the barrier of the lowest hop found at charge −2 (the spare oxide ion moves on), in eV"}, {"quantity": "the barrier of the lowest hop found at charge 0 (the O–O bond passes to another pair of O), in eV"}, {"quantity": "the level (0/−2) from the conduction edge, in eV", "methods_and_checks": ["Plane-wave PAW DFT in our DFT code, in periodic amorphous cells of about 72 metal atoms that a learned potential quenched and r²SCAN relaxed. r²SCAN found the structures, and the hybrids are single points there. DD-PBE0 has 1/ε∞ of exact exchange, and HISS is a double range-separated hybrid. Each site is an O that was chosen at random, apart from its cell's others. \"HSE06, relaxed\" is no single point, but has each structure converged again in HSE06. At each charge DFT relaxed starting structures about the site. Where a first round of those gave a form of the wanted sort, with an even number of electrons, a learned potential proposed more. The lowest form of that sort was taken, which needn't be the lowest in the cell. Where hops were searched, it then settled, step by step, into any lower minimum that it reaches with its charge kept, either over less than 0.2 eV or, if that minimum is no hop away, by a way no higher than its lowest hop. The film wasn't annealed about it. At −2 the added O is an oxide ion like the rest, and is taken to be the one that is left over when all O are matched to the perfect film's sites by the least movement. At 0 two O are bonded, as a peroxide. The first starts lay within about 3.5 Å of the chosen O, and were followed wherever they relaxed to. The charge −1, which has one hole within 4.2 Å of the added O, was searched from their forms. A single hole counts as trapped if two atoms have at least 0.45 of its spin in r²SCAN, by Hirshfeld's moments. r²SCAN tends to spread a hole, and to distort the film too little about it. It may find none where a hybrid would, and the hybrids' single points may bind one too weakly. That, or a missed form, would make the correlation energy U too low. So a hole was also relaxed in HSE06 directly, with the metals pushed back from one O near the defect, and the spin set there. It began from r²SCAN's lowest minimum, or from the form with no hole, and r²SCAN's starts may include its result. In \"HSE06, relaxed\", levels and comparisons between sites take the lower of the two forms, unless that hole went over 4.2 Å away. Where it's over 0.1 eV the lower, those comparisons leave out the other methods' values that involve this charge, as a film's means always do. They leave out those values in every method where HSE06's hole didn't stay at the defect, and r²SCAN's lies over 0.2 eV above one that spread or went elsewhere. A formation energy has the Fermi level at the same method's conduction edge, counts O from ½O₂ at rest, and has Kumagai and Oba's correction for a charge's images. A level (q/q′) is the Fermi level at which those charges' lowest forms tie. Unless they say otherwise, levels are counted from the same method's conduction edge in the perfect cell, with its atoms at rest, so a positive one is in the band. The valence edge is that cell's highest filled level, and a level under it means that the holes would rather be in the band. Two charges' forms may lie at different places, and what is calculated from both then includes the energy of that move. A site that has no such form, as one that traps nothing, has no value. At 30 sites of ten such defects in three compositions, r²SCAN's search was repeated with up to twice the starts and other random shakes. Of their 55 forms, 51 kept their energy within 0.05 eV. The other four differed by 0.3 to 0.5 eV (20 to 35% of r²SCAN's mean gap), two each way, so a search can miss a lower form. In cells four times as large, relaxed again in r²SCAN at the lower cutoff and with no new search, 55 formation energies moved by 0.13 eV, and 39 levels by 0.12 (root mean squares; both about 9% of that gap). Those of charged added O, of two holes and of two trapped electrons moved by up to 0.5. At the same structures, 16 r²SCAN levels differed in VASP by 0.04 eV, and 47 formation energies by 0.08 (root mean squares; 3 and 6% of that gap). From each method's conduction edge, 27 two-electron levels of added O, and of N, F or Cl in an O's place, lay on average 0.60 eV higher in r²SCAN than in the RPA with G₀W₀'s edge, and 0.42 higher in HSE06 (20 and 14% of G₀W₀'s gap). DD-PBE0's and HISS's differed from the RPA's by 2 and 4% of it (root mean squares). No energy or level of this defect in an amorphous film was compared with a measurement, so those and their trends with composition are unchecked. We found no sound measured energy of a peroxide of In, Ga or Zn. In crystals, the enthalpies of making Li₂O₂, SrO₂ and BaO₂ from their metals' oxides and O₂ were compared with measured ones, at 298 K and with r²SCAN's harmonic modes. HSE06's were too high by 0.29 eV for each added O (a root mean square; 49% of their size), which misses our bar of 0.2 eV, DD-PBE0's by 49%, HISS's by 41% and r²SCAN's by 27%. HSE06's changes between metals were off by 17% of the measured changes, within our bar of 50%. HSE06's gap of amorphous InGaZnO₄ is 21% under measured ones, and DD-PBE0's and HISS's are 8 to 9% over."], "members": [{"member": "cell 1, site 102", "note": "Its charges' forms lie 2.2 Å apart. A form of it settled lower while its hops were searched.", "r²SCAN": -0.52, "HSE06": -0.58, "DD-PBE0": -0.9, "HISS": -1.0, "HSE06, relaxed": -0.6}, {"member": "cell 1, site 148", "note": "Its charges' forms lie 2.5 Å apart.", "r²SCAN": -0.42, "HSE06": -0.56, "DD-PBE0": -0.88, "HISS": -1.0, "HSE06, relaxed": -0.6}, {"member": "cell 2, site 144", "note": "Its charges' forms lie 2.5 Å apart.", "r²SCAN": -0.43, "HSE06": -0.67, "DD-PBE0": -1.0, "HISS": -1.25, "HSE06, relaxed": -0.7}, {"member": "cell 2, site 76", "note": "Its defect led to a lower form of the cell.", "r²SCAN": -0.53, "HSE06": -0.58, "DD-PBE0": -0.9, "HISS": -0.96, "HSE06, relaxed": -0.65}, {"member": "cell 3, site 142", "note": "Its charges' forms lie 4.7 Å apart.", "r²SCAN": -0.42, "HSE06": -0.47, "DD-PBE0": -0.79, "HISS": -0.82, "HSE06, relaxed": -0.5}, {"member": "cell 3, site 144", "note": "Its charges' forms lie 3.7 Å apart.", "r²SCAN": -0.48, "HSE06": -0.55, "DD-PBE0": -0.87, "HISS": -0.91, "HSE06, relaxed": -0.61}, {"member": "cell 4, site 122", "note": "A form of it settled lower while its hops were searched.", "r²SCAN": -0.71, "HSE06": -0.82, "DD-PBE0": -1.15, "HISS": -1.31, "HSE06, relaxed": -0.83}, {"member": "cell 4, site 170", "note": "Its charges' forms lie 6.7 Å apart.", "r²SCAN": -0.38, "HSE06": -0.48, "DD-PBE0": -0.8, "HISS": -0.89, "HSE06, relaxed": -0.5}, {"member": "cell 5, site 78", "note": "Its charges' forms lie 2.4 Å apart.", "r²SCAN": -0.42, "HSE06": -0.51, "DD-PBE0": -0.84, "HISS": -0.92, "HSE06, relaxed": -0.54}, {"member": "cell 5, site 89", "note": "Its charges' forms lie 3.3 Å apart. A form of it settled lower while its hops were searched.", "r²SCAN": -0.5, "HSE06": -0.56, "DD-PBE0": -0.89, "HISS": -0.97, "HSE06, relaxed": -0.6}, {"member": "cell 6, site 169", "note": "Its defect led to a lower form of the cell. Its charges' forms lie 2.9 Å apart.", "r²SCAN": -0.67, "HSE06": -0.8, "DD-PBE0": -1.12, "HISS": -1.25, "HSE06, relaxed": -0.83}, {"member": "cell 6, site 172", "note": "Its charges' forms lie 7.4 Å apart.", "r²SCAN": -0.68, "HSE06": -0.8, "DD-PBE0": -1.12, "HISS": -1.26, "HSE06, relaxed": -0.83}, {"member": "cell 7, site 149", "note": "Its charges' forms lie 4.9 Å apart.", "r²SCAN": -0.55, "HSE06": -0.67, "DD-PBE0": -0.99, "HISS": -1.17, "HSE06, relaxed": -0.7}, {"member": "cell 7, site 162", "note": "Its charges' forms lie 6.7 Å apart.", "r²SCAN": -0.73, "HSE06": -0.87, "DD-PBE0": -1.2, "HISS": -1.37, "HSE06, relaxed": -0.9}, {"member": "cell 8, site 176", "note": "Its charges' forms lie 4.9 Å apart. A form of it settled lower while its hops were searched.", "r²SCAN": -0.46, "HSE06": -0.5, "DD-PBE0": -0.82, "HISS": -0.87, "HSE06, relaxed": -0.53}, {"member": "cell 8, site 91", "note": "Its charges' forms lie 4.2 Å apart. A form of it settled lower while its hops were searched.", "r²SCAN": -0.37, "HSE06": -0.5, "DD-PBE0": -0.83, "HISS": -0.96, "HSE06, relaxed": -0.53}], "agreement": {"margin": 0.05, "all methods": {"on_each_member's_sign": {"agree": 16, "disagree": 0}, "on_each_pair's_order": {"agree": 65, "disagree": 6, "too_close_to_tell": 49}}, "HSE06 against r²SCAN": {"on_each_member's_sign": {"agree": 16, "disagree": 0}, "on_each_pair's_order": {"agree": 72, "disagree": 3, "too_close_to_tell": 45}, "mean_difference": -0.103, "mean_absolute_difference_as_percent_of_the_mean_size": 20.0, "mean_absolute_difference_in_changes_between_members_as_percent_of_their_mean_size": 40.4}, "DD-PBE0 against r²SCAN": {"on_each_member's_sign": {"agree": 16, "disagree": 0}, "on_each_pair's_order": {"agree": 72, "disagree": 3, "too_close_to_tell": 45}, "mean_difference": -0.427, "mean_absolute_difference_as_percent_of_the_mean_size": 82.6, "mean_absolute_difference_in_changes_between_members_as_percent_of_their_mean_size": 42.1}, "HISS against r²SCAN": {"on_each_member's_sign": {"agree": 16, "disagree": 0}, "on_each_pair's_order": {"agree": 65, "disagree": 6, "too_close_to_tell": 49}, "mean_difference": -0.54, "mean_absolute_difference_as_percent_of_the_mean_size": 104.5, "mean_absolute_difference_in_changes_between_members_as_percent_of_their_mean_size": 88.7}, "HSE06, relaxed against r²SCAN": {"on_each_member's_sign": {"agree": 16, "disagree": 0}, "on_each_pair's_order": {"agree": 75, "disagree": 2, "too_close_to_tell": 43}, "mean_difference": -0.136, "mean_absolute_difference_as_percent_of_the_mean_size": 26.4, "mean_absolute_difference_in_changes_between_members_as_percent_of_their_mean_size": 38.8}}}, {"quantity": "the level (0/−1) from the conduction edge, in eV", "methods_and_checks": ["Plane-wave PAW DFT in our DFT code, in periodic amorphous cells of about 72 metal atoms that a learned potential quenched and r²SCAN relaxed. r²SCAN found the structures, and the hybrids are single points there. DD-PBE0 has 1/ε∞ of exact exchange, and HISS is a double range-separated hybrid. Each site is an O that was chosen at random, apart from its cell's others. \"HSE06, relaxed\" is no single point, but has each structure converged again in HSE06. At each charge DFT relaxed starting structures about the site. Where a first round of those gave a form of the wanted sort, with an even number of electrons, a learned potential proposed more. The lowest form of that sort was taken, which needn't be the lowest in the cell. Where hops were searched, it then settled, step by step, into any lower minimum that it reaches with its charge kept, either over less than 0.2 eV or, if that minimum is no hop away, by a way no higher than its lowest hop. The film wasn't annealed about it. At −2 the added O is an oxide ion like the rest, and is taken to be the one that is left over when all O are matched to the perfect film's sites by the least movement. At 0 two O are bonded, as a peroxide. The first starts lay within about 3.5 Å of the chosen O, and were followed wherever they relaxed to. The charge −1, which has one hole within 4.2 Å of the added O, was searched from their forms. A single hole counts as trapped if two atoms have at least 0.45 of its spin in r²SCAN, by Hirshfeld's moments. r²SCAN tends to spread a hole, and to distort the film too little about it. It may find none where a hybrid would, and the hybrids' single points may bind one too weakly. That, or a missed form, would make the correlation energy U too low. So a hole was also relaxed in HSE06 directly, with the metals pushed back from one O near the defect, and the spin set there. It began from r²SCAN's lowest minimum, or from the form with no hole, and r²SCAN's starts may include its result. In \"HSE06, relaxed\", levels and comparisons between sites take the lower of the two forms, unless that hole went over 4.2 Å away. Where it's over 0.1 eV the lower, those comparisons leave out the other methods' values that involve this charge, as a film's means always do. They leave out those values in every method where HSE06's hole didn't stay at the defect, and r²SCAN's lies over 0.2 eV above one that spread or went elsewhere. A formation energy has the Fermi level at the same method's conduction edge, counts O from ½O₂ at rest, and has Kumagai and Oba's correction for a charge's images. A level (q/q′) is the Fermi level at which those charges' lowest forms tie. Unless they say otherwise, levels are counted from the same method's conduction edge in the perfect cell, with its atoms at rest, so a positive one is in the band. The valence edge is that cell's highest filled level, and a level under it means that the holes would rather be in the band. Two charges' forms may lie at different places, and what is calculated from both then includes the energy of that move. A site that has no such form, as one that traps nothing, has no value. At 30 sites of ten such defects in three compositions, r²SCAN's search was repeated with up to twice the starts and other random shakes. Of their 55 forms, 51 kept their energy within 0.05 eV. The other four differed by 0.3 to 0.5 eV (20 to 35% of r²SCAN's mean gap), two each way, so a search can miss a lower form. In cells four times as large, relaxed again in r²SCAN at the lower cutoff and with no new search, 55 formation energies moved by 0.13 eV, and 39 levels by 0.12 (root mean squares; both about 9% of that gap). Those of charged added O, of two holes and of two trapped electrons moved by up to 0.5. At the same structures, 16 r²SCAN levels differed in VASP by 0.04 eV, and 47 formation energies by 0.08 (root mean squares; 3 and 6% of that gap). From each method's conduction edge, 27 two-electron levels of added O, and of N, F or Cl in an O's place, lay on average 0.60 eV higher in r²SCAN than in the RPA with G₀W₀'s edge, and 0.42 higher in HSE06 (20 and 14% of G₀W₀'s gap). DD-PBE0's and HISS's differed from the RPA's by 2 and 4% of it (root mean squares). No energy or level of this defect in an amorphous film was compared with a measurement, so those and their trends with composition are unchecked. We found no sound measured energy of a peroxide of In, Ga or Zn. In crystals, the enthalpies of making Li₂O₂, SrO₂ and BaO₂ from their metals' oxides and O₂ were compared with measured ones, at 298 K and with r²SCAN's harmonic modes. HSE06's were too high by 0.29 eV for each added O (a root mean square; 49% of their size), which misses our bar of 0.2 eV, DD-PBE0's by 49%, HISS's by 41% and r²SCAN's by 27%. HSE06's changes between metals were off by 17% of the measured changes, within our bar of 50%. HSE06's gap of amorphous InGaZnO₄ is 21% under measured ones, and DD-PBE0's and HISS's are 8 to 9% over."], "members": [{"member": "cell 1, site 102", "note": "Its charges' forms lie 2.2 Å apart.", "r²SCAN": -0.25, "HSE06": -0.33, "DD-PBE0": -0.67, "HISS": -1.02, "HSE06, relaxed": -0.36}, {"member": "cell 1, site 148", "note": "Its charges' forms lie 2.2 Å apart.", "r²SCAN": -0.37, "HSE06": -0.3, "DD-PBE0": -0.63, "HISS": -0.73, "HSE06, relaxed": -0.34}, {"member": "cell 2, site 144", "note": "Its charges' forms lie 2.7 Å apart.", "r²SCAN": -0.06, "HSE06": -0.07, "DD-PBE0": -0.4, "HISS": -0.66, "HSE06, relaxed": -0.1}, {"member": "cell 2, site 76", "note": "Its defect led to a lower form of the cell.", "r²SCAN": 0.09, "HSE06": 0.24, "DD-PBE0": -0.08, "HISS": -0.07}, {"member": "cell 3, site 142", "note": "Its charges' forms lie 4.7 Å apart.", "r²SCAN": -0.31, "HSE06": -0.07, "DD-PBE0": -0.38, "HISS": -0.3, "HSE06, relaxed": -0.08}, {"member": "cell 3, site 144", "note": "Its charges' forms lie 3.5 Å apart.", "r²SCAN": -0.12, "HSE06": 0.07, "DD-PBE0": -0.25, "HISS": -0.18, "HSE06, relaxed": -0.02}, {"member": "cell 4, site 122", "r²SCAN": -0.74, "HSE06": -0.62, "DD-PBE0": -0.94, "HISS": -1.05, "HSE06, relaxed": -0.62}, {"member": "cell 4, site 170", "note": "Its charges' forms lie 6.9 Å apart.", "r²SCAN": -0.22, "HSE06": -0.1, "DD-PBE0": -0.42, "HISS": -0.4, "HSE06, relaxed": -0.1}, {"member": "cell 5, site 78", "note": "Its charges' forms lie 2.3 Å apart.", "r²SCAN": -0.07, "HSE06": -0.02, "DD-PBE0": -0.36, "HISS": -0.49, "HSE06, relaxed": -0.06}, {"member": "cell 5, site 89", "note": "Its charges' forms lie 2.1 Å apart.", "r²SCAN": -0.22, "HSE06": -0.08, "DD-PBE0": -0.41, "HISS": -0.52, "HSE06, relaxed": -0.11}, {"member": "cell 6, site 169", "note": "Its defect led to a lower form of the cell. Its charges' forms lie 2.7 Å apart.", "HSE06, relaxed": -0.03}, {"member": "cell 6, site 172", "note": "Its charges' forms lie 7.5 Å apart.", "r²SCAN": -0.31, "DD-PBE0": -0.5, "HISS": -0.58, "HSE06, relaxed": -0.25}, {"member": "cell 7, site 149", "note": "Its charges' forms lie 4.5 Å apart.", "r²SCAN": -0.38, "HSE06": -0.27, "DD-PBE0": -0.59, "HISS": -0.68, "HSE06, relaxed": -0.3}, {"member": "cell 7, site 162", "note": "Its charges' forms lie 6.7 Å apart.", "r²SCAN": -0.72, "HSE06": -0.65, "DD-PBE0": -0.98, "HISS": -1.12, "HSE06, relaxed": -0.67}, {"member": "cell 8, site 176", "note": "Its charges' forms lie 4.6 Å apart.", "r²SCAN": -0.17, "HSE06": 0.05, "DD-PBE0": -0.28, "HISS": -0.24, "HSE06, relaxed": 0.01}, {"member": "cell 8, site 91", "note": "Its charges' forms lie 4.3 Å apart.", "HSE06": 0.29, "DD-PBE0": -0.02, "HISS": -0.02, "HSE06, relaxed": 0.26}]}, {"quantity": "the level (−1/−2) from the conduction edge, in eV", "methods_and_checks": ["Plane-wave PAW DFT in our DFT code, in periodic amorphous cells of about 72 metal atoms that a learned potential quenched and r²SCAN relaxed. r²SCAN found the structures, and the hybrids are single points there. DD-PBE0 has 1/ε∞ of exact exchange, and HISS is a double range-separated hybrid. Each site is an O that was chosen at random, apart from its cell's others. \"HSE06, relaxed\" is no single point, but has each structure converged again in HSE06. At each charge DFT relaxed starting structures about the site. Where a first round of those gave a form of the wanted sort, with an even number of electrons, a learned potential proposed more. The lowest form of that sort was taken, which needn't be the lowest in the cell. Where hops were searched, it then settled, step by step, into any lower minimum that it reaches with its charge kept, either over less than 0.2 eV or, if that minimum is no hop away, by a way no higher than its lowest hop. The film wasn't annealed about it. At −2 the added O is an oxide ion like the rest, and is taken to be the one that is left over when all O are matched to the perfect film's sites by the least movement. At 0 two O are bonded, as a peroxide. The first starts lay within about 3.5 Å of the chosen O, and were followed wherever they relaxed to. The charge −1, which has one hole within 4.2 Å of the added O, was searched from their forms. A single hole counts as trapped if two atoms have at least 0.45 of its spin in r²SCAN, by Hirshfeld's moments. r²SCAN tends to spread a hole, and to distort the film too little about it. It may find none where a hybrid would, and the hybrids' single points may bind one too weakly. That, or a missed form, would make the correlation energy U too low. So a hole was also relaxed in HSE06 directly, with the metals pushed back from one O near the defect, and the spin set there. It began from r²SCAN's lowest minimum, or from the form with no hole, and r²SCAN's starts may include its result. In \"HSE06, relaxed\", levels and comparisons between sites take the lower of the two forms, unless that hole went over 4.2 Å away. Where it's over 0.1 eV the lower, those comparisons leave out the other methods' values that involve this charge, as a film's means always do. They leave out those values in every method where HSE06's hole didn't stay at the defect, and r²SCAN's lies over 0.2 eV above one that spread or went elsewhere. A formation energy has the Fermi level at the same method's conduction edge, counts O from ½O₂ at rest, and has Kumagai and Oba's correction for a charge's images. A level (q/q′) is the Fermi level at which those charges' lowest forms tie. Unless they say otherwise, levels are counted from the same method's conduction edge in the perfect cell, with its atoms at rest, so a positive one is in the band. The valence edge is that cell's highest filled level, and a level under it means that the holes would rather be in the band. Two charges' forms may lie at different places, and what is calculated from both then includes the energy of that move. A site that has no such form, as one that traps nothing, has no value. At 30 sites of ten such defects in three compositions, r²SCAN's search was repeated with up to twice the starts and other random shakes. Of their 55 forms, 51 kept their energy within 0.05 eV. The other four differed by 0.3 to 0.5 eV (20 to 35% of r²SCAN's mean gap), two each way, so a search can miss a lower form. In cells four times as large, relaxed again in r²SCAN at the lower cutoff and with no new search, 55 formation energies moved by 0.13 eV, and 39 levels by 0.12 (root mean squares; both about 9% of that gap). Those of charged added O, of two holes and of two trapped electrons moved by up to 0.5. At the same structures, 16 r²SCAN levels differed in VASP by 0.04 eV, and 47 formation energies by 0.08 (root mean squares; 3 and 6% of that gap). From each method's conduction edge, 27 two-electron levels of added O, and of N, F or Cl in an O's place, lay on average 0.60 eV higher in r²SCAN than in the RPA with G₀W₀'s edge, and 0.42 higher in HSE06 (20 and 14% of G₀W₀'s gap). DD-PBE0's and HISS's differed from the RPA's by 2 and 4% of it (root mean squares). No energy or level of this defect in an amorphous film was compared with a measurement, so those and their trends with composition are unchecked. We found no sound measured energy of a peroxide of In, Ga or Zn. In crystals, the enthalpies of making Li₂O₂, SrO₂ and BaO₂ from their metals' oxides and O₂ were compared with measured ones, at 298 K and with r²SCAN's harmonic modes. HSE06's were too high by 0.29 eV for each added O (a root mean square; 49% of their size), which misses our bar of 0.2 eV, DD-PBE0's by 49%, HISS's by 41% and r²SCAN's by 27%. HSE06's changes between metals were off by 17% of the measured changes, within our bar of 50%. HSE06's gap of amorphous InGaZnO₄ is 21% under measured ones, and DD-PBE0's and HISS's are 8 to 9% over."], "members": [{"member": "cell 1, site 102", "note": "A form of it settled lower while its hops were searched.", "r²SCAN": -0.8, "HSE06": -0.82, "DD-PBE0": -1.14, "HISS": -0.99, "HSE06, relaxed": -0.83}, {"member": "cell 1, site 148", "r²SCAN": -0.48, "HSE06": -0.81, "DD-PBE0": -1.13, "HISS": -1.27, "HSE06, relaxed": -0.85}, {"member": "cell 2, site 144", "r²SCAN": -0.8, "HSE06": -1.26, "DD-PBE0": -1.59, "HISS": -1.85, "HSE06, relaxed": -1.29}, {"member": "cell 2, site 76", "note": "Its defect led to a lower form of the cell.", "r²SCAN": -1.15, "HSE06": -1.4, "DD-PBE0": -1.73, "HISS": -1.85, "HSE06, relaxed": -1.49}, {"member": "cell 3, site 142", "r²SCAN": -0.54, "HSE06": -0.87, "DD-PBE0": -1.2, "HISS": -1.35, "HSE06, relaxed": -0.92}, {"member": "cell 3, site 144", "r²SCAN": -0.84, "HSE06": -1.16, "DD-PBE0": -1.49, "HISS": -1.65, "HSE06, relaxed": -1.21}, {"member": "cell 4, site 122", "note": "A form of it settled lower while its hops were searched.", "r²SCAN": -0.67, "HSE06": -1.02, "DD-PBE0": -1.35, "HISS": -1.58, "HSE06, relaxed": -1.05}, {"member": "cell 4, site 170", "r²SCAN": -0.55, "HSE06": -0.86, "DD-PBE0": -1.19, "HISS": -1.39, "HSE06, relaxed": -0.9}, {"member": "cell 5, site 78", "r²SCAN": -0.78, "HSE06": -1.0, "DD-PBE0": -1.32, "HISS": -1.36, "HSE06, relaxed": -1.03}, {"member": "cell 5, site 89", "note": "Its charges' forms lie 3.3 Å apart. A form of it settled lower while its hops were searched.", "r²SCAN": -0.78, "HSE06": -1.04, "DD-PBE0": -1.36, "HISS": -1.42, "HSE06, relaxed": -1.09}, {"member": "cell 6, site 169", "note": "Its defect led to a lower form of the cell.", "HSE06, relaxed": -1.62}, {"member": "cell 6, site 172", "r²SCAN": -1.05, "HSE06": -1.41, "DD-PBE0": -1.75, "HISS": -1.94, "HSE06, relaxed": -1.4}, {"member": "cell 7, site 149", "r²SCAN": -0.71, "HSE06": -1.06, "DD-PBE0": -1.4, "HISS": -1.66, "HSE06, relaxed": -1.11}, {"member": "cell 7, site 162", "r²SCAN": -0.74, "HSE06": -1.09, "DD-PBE0": -1.42, "HISS": -1.62, "HSE06, relaxed": -1.12}, {"member": "cell 8, site 176", "note": "A form of it settled lower while its hops were searched.", "r²SCAN": -0.75, "HSE06": -1.04, "DD-PBE0": -1.36, "HISS": -1.5, "HSE06, relaxed": -1.07}, {"member": "cell 8, site 91", "note": "A form of it settled lower while its hops were searched.", "r²SCAN": -0.94, "HSE06": -1.3, "DD-PBE0": -1.63, "HISS": -1.9, "HSE06, relaxed": -1.32}], "agreement": {"margin": 0.05, "all methods": {"on_each_member's_sign": {"agree": 15, "disagree": 0}, "on_each_pair's_order": {"agree": 63, "disagree": 12, "too_close_to_tell": 30}}, "r²SCAN against HSE06, relaxed": {"on_each_member's_sign": {"agree": 15, "disagree": 0}, "on_each_pair's_order": {"agree": 73, "disagree": 6, "too_close_to_tell": 26}, "mean_difference": 0.34, "mean_absolute_difference_as_percent_of_the_mean_size": 30.6, "mean_absolute_difference_in_changes_between_members_as_percent_of_their_mean_size": 40.2}, "HSE06 against HSE06, relaxed": {"on_each_member's_sign": {"agree": 15, "disagree": 0}, "on_each_pair's_order": {"agree": 86, "disagree": 0, "too_close_to_tell": 19}, "mean_difference": 0.036, "mean_absolute_difference_as_percent_of_the_mean_size": 3.4, "mean_absolute_difference_in_changes_between_members_as_percent_of_their_mean_size": 10.3}, "DD-PBE0 against HSE06, relaxed": {"on_each_member's_sign": {"agree": 15, "disagree": 0}, "on_each_pair's_order": {"agree": 87, "disagree": 0, "too_close_to_tell": 18}, "mean_difference": -0.292, "mean_absolute_difference_as_percent_of_the_mean_size": 26.3, "mean_absolute_difference_in_changes_between_members_as_percent_of_their_mean_size": 10.8}, "HISS against HSE06, relaxed": {"on_each_member's_sign": {"agree": 15, "disagree": 0}, "on_each_pair's_order": {"agree": 81, "disagree": 1, "too_close_to_tell": 23}, "mean_difference": -0.443, "mean_absolute_difference_as_percent_of_the_mean_size": 39.9, "mean_absolute_difference_in_changes_between_members_as_percent_of_their_mean_size": 54.6}}}, {"quantity": "the level (0/−2) over the valence edge, in eV", "methods_and_checks": ["Plane-wave PAW DFT in our DFT code, in periodic amorphous cells of about 72 metal atoms that a learned potential quenched and r²SCAN relaxed. r²SCAN found the structures, and the hybrids are single points there. DD-PBE0 has 1/ε∞ of exact exchange, and HISS is a double range-separated hybrid. Each site is an O that was chosen at random, apart from its cell's others. \"HSE06, relaxed\" is no single point, but has each structure converged again in HSE06. At each charge DFT relaxed starting structures about the site. Where a first round of those gave a form of the wanted sort, with an even number of electrons, a learned potential proposed more. The lowest form of that sort was taken, which needn't be the lowest in the cell. Where hops were searched, it then settled, step by step, into any lower minimum that it reaches with its charge kept, either over less than 0.2 eV or, if that minimum is no hop away, by a way no higher than its lowest hop. The film wasn't annealed about it. At −2 the added O is an oxide ion like the rest, and is taken to be the one that is left over when all O are matched to the perfect film's sites by the least movement. At 0 two O are bonded, as a peroxide. The first starts lay within about 3.5 Å of the chosen O, and were followed wherever they relaxed to. The charge −1, which has one hole within 4.2 Å of the added O, was searched from their forms. A single hole counts as trapped if two atoms have at least 0.45 of its spin in r²SCAN, by Hirshfeld's moments. r²SCAN tends to spread a hole, and to distort the film too little about it. It may find none where a hybrid would, and the hybrids' single points may bind one too weakly. That, or a missed form, would make the correlation energy U too low. So a hole was also relaxed in HSE06 directly, with the metals pushed back from one O near the defect, and the spin set there. It began from r²SCAN's lowest minimum, or from the form with no hole, and r²SCAN's starts may include its result. In \"HSE06, relaxed\", levels and comparisons between sites take the lower of the two forms, unless that hole went over 4.2 Å away. Where it's over 0.1 eV the lower, those comparisons leave out the other methods' values that involve this charge, as a film's means always do. They leave out those values in every method where HSE06's hole didn't stay at the defect, and r²SCAN's lies over 0.2 eV above one that spread or went elsewhere. A formation energy has the Fermi level at the same method's conduction edge, counts O from ½O₂ at rest, and has Kumagai and Oba's correction for a charge's images. A level (q/q′) is the Fermi level at which those charges' lowest forms tie. Unless they say otherwise, levels are counted from the same method's conduction edge in the perfect cell, with its atoms at rest, so a positive one is in the band. The valence edge is that cell's highest filled level, and a level under it means that the holes would rather be in the band. Two charges' forms may lie at different places, and what is calculated from both then includes the energy of that move. A site that has no such form, as one that traps nothing, has no value. At 30 sites of ten such defects in three compositions, r²SCAN's search was repeated with up to twice the starts and other random shakes. Of their 55 forms, 51 kept their energy within 0.05 eV. The other four differed by 0.3 to 0.5 eV (20 to 35% of r²SCAN's mean gap), two each way, so a search can miss a lower form. In cells four times as large, relaxed again in r²SCAN at the lower cutoff and with no new search, 55 formation energies moved by 0.13 eV, and 39 levels by 0.12 (root mean squares; both about 9% of that gap). Those of charged added O, of two holes and of two trapped electrons moved by up to 0.5. At the same structures, 16 r²SCAN levels differed in VASP by 0.04 eV, and 47 formation energies by 0.08 (root mean squares; 3 and 6% of that gap). From each method's conduction edge, 27 two-electron levels of added O, and of N, F or Cl in an O's place, lay on average 0.60 eV higher in r²SCAN than in the RPA with G₀W₀'s edge, and 0.42 higher in HSE06 (20 and 14% of G₀W₀'s gap). DD-PBE0's and HISS's differed from the RPA's by 2 and 4% of it (root mean squares). No energy or level of this defect in an amorphous film was compared with a measurement, so those and their trends with composition are unchecked. We found no sound measured energy of a peroxide of In, Ga or Zn. In crystals, the enthalpies of making Li₂O₂, SrO₂ and BaO₂ from their metals' oxides and O₂ were compared with measured ones, at 298 K and with r²SCAN's harmonic modes. HSE06's were too high by 0.29 eV for each added O (a root mean square; 49% of their size), which misses our bar of 0.2 eV, DD-PBE0's by 49%, HISS's by 41% and r²SCAN's by 27%. HSE06's changes between metals were off by 17% of the measured changes, within our bar of 50%. HSE06's gap of amorphous InGaZnO₄ is 21% under measured ones, and DD-PBE0's and HISS's are 8 to 9% over."], "members": [{"member": "cell 1, site 102", "note": "Its charges' forms lie 2.2 Å apart. A form of it settled lower while its hops were searched.", "r²SCAN": 0.74, "HSE06": 1.69, "DD-PBE0": 2.1, "HISS": 2.22, "HSE06, relaxed": 1.74}, {"member": "cell 1, site 148", "note": "Its charges' forms lie 2.5 Å apart.", "r²SCAN": 0.84, "HSE06": 1.71, "DD-PBE0": 2.12, "HISS": 2.22, "HSE06, relaxed": 1.74}, {"member": "cell 2, site 144", "note": "Its charges' forms lie 2.5 Å apart.", "r²SCAN": 0.88, "HSE06": 1.61, "DD-PBE0": 2.02, "HISS": 1.96, "HSE06, relaxed": 1.69}, {"member": "cell 2, site 76", "note": "Its defect led to a lower form of the cell.", "r²SCAN": 0.74, "HSE06": 1.65, "DD-PBE0": 2.06, "HISS": 2.18, "HSE06, relaxed": 1.71}, {"member": "cell 3, site 142", "note": "Its charges' forms lie 4.7 Å apart.", "r²SCAN": 0.86, "HSE06": 1.8, "DD-PBE0": 2.21, "HISS": 2.38, "HSE06, relaxed": 1.81}, {"member": "cell 3, site 144", "note": "Its charges' forms lie 3.7 Å apart.", "r²SCAN": 0.8, "HSE06": 1.72, "DD-PBE0": 2.13, "HISS": 2.29, "HSE06, relaxed": 1.7}, {"member": "cell 4, site 122", "note": "A form of it settled lower while its hops were searched.", "r²SCAN": 0.59, "HSE06": 1.44, "DD-PBE0": 1.84, "HISS": 1.87, "HSE06, relaxed": 1.46}, {"member": "cell 4, site 170", "note": "Its charges' forms lie 6.7 Å apart.", "r²SCAN": 0.91, "HSE06": 1.77, "DD-PBE0": 2.19, "HISS": 2.29, "HSE06, relaxed": 1.8}, {"member": "cell 5, site 78", "note": "Its charges' forms lie 2.4 Å apart.", "r²SCAN": 0.82, "HSE06": 1.7, "DD-PBE0": 2.11, "HISS": 2.22, "HSE06, relaxed": 1.7}, {"member": "cell 5, site 89", "note": "Its charges' forms lie 3.3 Å apart. A form of it settled lower while its hops were searched.", "r²SCAN": 0.74, "HSE06": 1.65, "DD-PBE0": 2.06, "HISS": 2.17, "HSE06, relaxed": 1.64}, {"member": "cell 6, site 169", "note": "Its defect led to a lower form of the cell. Its charges' forms lie 2.9 Å apart.", "r²SCAN": 0.72, "HSE06": 1.59, "DD-PBE0": 2.01, "HISS": 2.07, "HSE06, relaxed": 1.62}, {"member": "cell 6, site 172", "note": "Its charges' forms lie 7.4 Å apart.", "r²SCAN": 0.71, "HSE06": 1.57, "DD-PBE0": 1.98, "HISS": 2.03, "HSE06, relaxed": 1.58}, {"member": "cell 7, site 149", "note": "Its charges' forms lie 4.9 Å apart.", "r²SCAN": 0.72, "HSE06": 1.61, "DD-PBE0": 2.02, "HISS": 2.08, "HSE06, relaxed": 1.63}, {"member": "cell 7, site 162", "note": "Its charges' forms lie 6.7 Å apart.", "r²SCAN": 0.54, "HSE06": 1.4, "DD-PBE0": 1.81, "HISS": 1.87, "HSE06, relaxed": 1.44}, {"member": "cell 8, site 176", "note": "Its charges' forms lie 4.9 Å apart. A form of it settled lower while its hops were searched.", "r²SCAN": 0.86, "HSE06": 1.79, "DD-PBE0": 2.21, "HISS": 2.36, "HSE06, relaxed": 1.79}, {"member": "cell 8, site 91", "note": "Its charges' forms lie 4.2 Å apart. A form of it settled lower while its hops were searched.", "r²SCAN": 0.95, "HSE06": 1.79, "DD-PBE0": 2.2, "HISS": 2.27, "HSE06, relaxed": 1.79}], "agreement": {"margin": 0.05, "all methods": {"on_each_member's_sign": {"agree": 16, "disagree": 0}, "on_each_pair's_order": {"agree": 65, "disagree": 10, "too_close_to_tell": 45}}, "HSE06 against r²SCAN": {"on_each_member's_sign": {"agree": 16, "disagree": 0}, "on_each_pair's_order": {"agree": 73, "disagree": 3, "too_close_to_tell": 44}, "mean_difference": 0.879, "mean_absolute_difference_as_percent_of_the_mean_size": 113.3, "mean_absolute_difference_in_changes_between_members_as_percent_of_their_mean_size": 44.0}, "DD-PBE0 against r²SCAN": {"on_each_member's_sign": {"agree": 16, "disagree": 0}, "on_each_pair's_order": {"agree": 74, "disagree": 3, "too_close_to_tell": 43}, "mean_difference": 1.29, "mean_absolute_difference_as_percent_of_the_mean_size": 166.3, "mean_absolute_difference_in_changes_between_members_as_percent_of_their_mean_size": 45.0}, "HISS against r²SCAN": {"on_each_member's_sign": {"agree": 16, "disagree": 0}, "on_each_pair's_order": {"agree": 68, "disagree": 10, "too_close_to_tell": 42}, "mean_difference": 1.38, "mean_absolute_difference_as_percent_of_the_mean_size": 177.6, "mean_absolute_difference_in_changes_between_members_as_percent_of_their_mean_size": 92.4}, "HSE06, relaxed against r²SCAN": {"on_each_member's_sign": {"agree": 16, "disagree": 0}, "on_each_pair's_order": {"agree": 73, "disagree": 0, "too_close_to_tell": 47}, "mean_difference": 0.901, "mean_absolute_difference_as_percent_of_the_mean_size": 116.1, "mean_absolute_difference_in_changes_between_members_as_percent_of_their_mean_size": 40.9}}}, {"quantity": "the level (0/−1) over the valence edge, in eV", "methods_and_checks": ["Plane-wave PAW DFT in our DFT code, in periodic amorphous cells of about 72 metal atoms that a learned potential quenched and r²SCAN relaxed. r²SCAN found the structures, and the hybrids are single points there. DD-PBE0 has 1/ε∞ of exact exchange, and HISS is a double range-separated hybrid. Each site is an O that was chosen at random, apart from its cell's others. \"HSE06, relaxed\" is no single point, but has each structure converged again in HSE06. At each charge DFT relaxed starting structures about the site. Where a first round of those gave a form of the wanted sort, with an even number of electrons, a learned potential proposed more. The lowest form of that sort was taken, which needn't be the lowest in the cell. Where hops were searched, it then settled, step by step, into any lower minimum that it reaches with its charge kept, either over less than 0.2 eV or, if that minimum is no hop away, by a way no higher than its lowest hop. The film wasn't annealed about it. At −2 the added O is an oxide ion like the rest, and is taken to be the one that is left over when all O are matched to the perfect film's sites by the least movement. At 0 two O are bonded, as a peroxide. The first starts lay within about 3.5 Å of the chosen O, and were followed wherever they relaxed to. The charge −1, which has one hole within 4.2 Å of the added O, was searched from their forms. A single hole counts as trapped if two atoms have at least 0.45 of its spin in r²SCAN, by Hirshfeld's moments. r²SCAN tends to spread a hole, and to distort the film too little about it. It may find none where a hybrid would, and the hybrids' single points may bind one too weakly. That, or a missed form, would make the correlation energy U too low. So a hole was also relaxed in HSE06 directly, with the metals pushed back from one O near the defect, and the spin set there. It began from r²SCAN's lowest minimum, or from the form with no hole, and r²SCAN's starts may include its result. In \"HSE06, relaxed\", levels and comparisons between sites take the lower of the two forms, unless that hole went over 4.2 Å away. Where it's over 0.1 eV the lower, those comparisons leave out the other methods' values that involve this charge, as a film's means always do. They leave out those values in every method where HSE06's hole didn't stay at the defect, and r²SCAN's lies over 0.2 eV above one that spread or went elsewhere. A formation energy has the Fermi level at the same method's conduction edge, counts O from ½O₂ at rest, and has Kumagai and Oba's correction for a charge's images. A level (q/q′) is the Fermi level at which those charges' lowest forms tie. Unless they say otherwise, levels are counted from the same method's conduction edge in the perfect cell, with its atoms at rest, so a positive one is in the band. The valence edge is that cell's highest filled level, and a level under it means that the holes would rather be in the band. Two charges' forms may lie at different places, and what is calculated from both then includes the energy of that move. A site that has no such form, as one that traps nothing, has no value. At 30 sites of ten such defects in three compositions, r²SCAN's search was repeated with up to twice the starts and other random shakes. Of their 55 forms, 51 kept their energy within 0.05 eV. The other four differed by 0.3 to 0.5 eV (20 to 35% of r²SCAN's mean gap), two each way, so a search can miss a lower form. In cells four times as large, relaxed again in r²SCAN at the lower cutoff and with no new search, 55 formation energies moved by 0.13 eV, and 39 levels by 0.12 (root mean squares; both about 9% of that gap). Those of charged added O, of two holes and of two trapped electrons moved by up to 0.5. At the same structures, 16 r²SCAN levels differed in VASP by 0.04 eV, and 47 formation energies by 0.08 (root mean squares; 3 and 6% of that gap). From each method's conduction edge, 27 two-electron levels of added O, and of N, F or Cl in an O's place, lay on average 0.60 eV higher in r²SCAN than in the RPA with G₀W₀'s edge, and 0.42 higher in HSE06 (20 and 14% of G₀W₀'s gap). DD-PBE0's and HISS's differed from the RPA's by 2 and 4% of it (root mean squares). No energy or level of this defect in an amorphous film was compared with a measurement, so those and their trends with composition are unchecked. We found no sound measured energy of a peroxide of In, Ga or Zn. In crystals, the enthalpies of making Li₂O₂, SrO₂ and BaO₂ from their metals' oxides and O₂ were compared with measured ones, at 298 K and with r²SCAN's harmonic modes. HSE06's were too high by 0.29 eV for each added O (a root mean square; 49% of their size), which misses our bar of 0.2 eV, DD-PBE0's by 49%, HISS's by 41% and r²SCAN's by 27%. HSE06's changes between metals were off by 17% of the measured changes, within our bar of 50%. HSE06's gap of amorphous InGaZnO₄ is 21% under measured ones, and DD-PBE0's and HISS's are 8 to 9% over."], "members": [{"member": "cell 1, site 102", "note": "Its charges' forms lie 2.2 Å apart.", "r²SCAN": 1.01, "HSE06": 1.93, "DD-PBE0": 2.33, "HISS": 2.21, "HSE06, relaxed": 1.98}, {"member": "cell 1, site 148", "note": "Its charges' forms lie 2.2 Å apart.", "r²SCAN": 0.89, "HSE06": 1.96, "DD-PBE0": 2.38, "HISS": 2.49, "HSE06, relaxed": 1.99}, {"member": "cell 2, site 144", "note": "Its charges' forms lie 2.7 Å apart.", "r²SCAN": 1.25, "HSE06": 2.21, "DD-PBE0": 2.61, "HISS": 2.55, "HSE06, relaxed": 2.29}, {"member": "cell 2, site 76", "note": "Its defect led to a lower form of the cell.", "r²SCAN": 1.36, "HSE06": 2.47, "DD-PBE0": 2.89, "HISS": 3.07, "HSE06, relaxed": 2.55}, {"member": "cell 3, site 142", "note": "Its charges' forms lie 4.7 Å apart.", "r²SCAN": 0.97, "HSE06": 2.2, "DD-PBE0": 2.62, "HISS": 2.9, "HSE06, relaxed": 2.22}, {"member": "cell 3, site 144", "note": "Its charges' forms lie 3.5 Å apart.", "r²SCAN": 1.16, "HSE06": 2.33, "DD-PBE0": 2.75, "HISS": 3.03, "HSE06, relaxed": 2.29}, {"member": "cell 4, site 122", "r²SCAN": 0.55, "HSE06": 1.64, "DD-PBE0": 2.05, "HISS": 2.14, "HSE06, relaxed": 1.68}, {"member": "cell 4, site 170", "note": "Its charges' forms lie 6.9 Å apart.", "r²SCAN": 1.08, "HSE06": 2.15, "DD-PBE0": 2.57, "HISS": 2.79, "HSE06, relaxed": 2.2}, {"member": "cell 5, site 78", "note": "Its charges' forms lie 2.3 Å apart.", "r²SCAN": 1.17, "HSE06": 2.18, "DD-PBE0": 2.59, "HISS": 2.65, "HSE06, relaxed": 2.18}, {"member": "cell 5, site 89", "note": "Its charges' forms lie 2.1 Å apart.", "r²SCAN": 1.02, "HSE06": 2.13, "DD-PBE0": 2.53, "HISS": 2.62, "HSE06, relaxed": 2.13}, {"member": "cell 6, site 169", "note": "Its defect led to a lower form of the cell. Its charges' forms lie 2.7 Å apart.", "HSE06, relaxed": 2.42}, {"member": "cell 6, site 172", "note": "Its charges' forms lie 7.5 Å apart.", "r²SCAN": 1.08, "HSE06": 2.18, "DD-PBE0": 2.6, "HISS": 2.71, "HSE06, relaxed": 2.15}, {"member": "cell 7, site 149", "note": "Its charges' forms lie 4.5 Å apart.", "r²SCAN": 0.89, "HSE06": 2.01, "DD-PBE0": 2.43, "HISS": 2.57, "HSE06, relaxed": 2.04}, {"member": "cell 7, site 162", "note": "Its charges' forms lie 6.7 Å apart.", "r²SCAN": 0.55, "HSE06": 1.62, "DD-PBE0": 2.04, "HISS": 2.13, "HSE06, relaxed": 1.66}, {"member": "cell 8, site 176", "note": "Its charges' forms lie 4.6 Å apart.", "r²SCAN": 1.15, "HSE06": 2.34, "DD-PBE0": 2.75, "HISS": 2.99, "HSE06, relaxed": 2.33}, {"member": "cell 8, site 91", "note": "Its charges' forms lie 4.3 Å apart.", "r²SCAN": 1.51, "HSE06": 2.59, "DD-PBE0": 3.0, "HISS": 3.2, "HSE06, relaxed": 2.58}], "agreement": {"margin": 0.05, "all methods": {"on_each_member's_sign": {"agree": 15, "disagree": 0}, "on_each_pair's_order": {"agree": 75, "disagree": 14, "too_close_to_tell": 16}}, "r²SCAN against HSE06, relaxed": {"on_each_member's_sign": {"agree": 15, "disagree": 0}, "on_each_pair's_order": {"agree": 84, "disagree": 2, "too_close_to_tell": 19}, "mean_difference": -1.11, "mean_absolute_difference_as_percent_of_the_mean_size": 51.5, "mean_absolute_difference_in_changes_between_members_as_percent_of_their_mean_size": 27.6}, "HSE06 against HSE06, relaxed": {"on_each_member's_sign": {"agree": 15, "disagree": 0}, "on_each_pair's_order": {"agree": 86, "disagree": 0, "too_close_to_tell": 19}, "mean_difference": -0.022, "mean_absolute_difference_as_percent_of_the_mean_size": 1.6, "mean_absolute_difference_in_changes_between_members_as_percent_of_their_mean_size": 14.4}, "DD-PBE0 against HSE06, relaxed": {"on_each_member's_sign": {"agree": 15, "disagree": 0}, "on_each_pair's_order": {"agree": 85, "disagree": 0, "too_close_to_tell": 20}, "mean_difference": 0.391, "mean_absolute_difference_as_percent_of_the_mean_size": 18.2, "mean_absolute_difference_in_changes_between_members_as_percent_of_their_mean_size": 15.1}, "HISS against HSE06, relaxed": {"on_each_member's_sign": {"agree": 15, "disagree": 0}, "on_each_pair's_order": {"agree": 83, "disagree": 5, "too_close_to_tell": 17}, "mean_difference": 0.519, "mean_absolute_difference_as_percent_of_the_mean_size": 24.1, "mean_absolute_difference_in_changes_between_members_as_percent_of_their_mean_size": 52.7}}}, {"quantity": "the level (−1/−2) over the valence edge, in eV", "methods_and_checks": ["Plane-wave PAW DFT in our DFT code, in periodic amorphous cells of about 72 metal atoms that a learned potential quenched and r²SCAN relaxed. r²SCAN found the structures, and the hybrids are single points there. DD-PBE0 has 1/ε∞ of exact exchange, and HISS is a double range-separated hybrid. Each site is an O that was chosen at random, apart from its cell's others. \"HSE06, relaxed\" is no single point, but has each structure converged again in HSE06. At each charge DFT relaxed starting structures about the site. Where a first round of those gave a form of the wanted sort, with an even number of electrons, a learned potential proposed more. The lowest form of that sort was taken, which needn't be the lowest in the cell. Where hops were searched, it then settled, step by step, into any lower minimum that it reaches with its charge kept, either over less than 0.2 eV or, if that minimum is no hop away, by a way no higher than its lowest hop. The film wasn't annealed about it. At −2 the added O is an oxide ion like the rest, and is taken to be the one that is left over when all O are matched to the perfect film's sites by the least movement. At 0 two O are bonded, as a peroxide. The first starts lay within about 3.5 Å of the chosen O, and were followed wherever they relaxed to. The charge −1, which has one hole within 4.2 Å of the added O, was searched from their forms. A single hole counts as trapped if two atoms have at least 0.45 of its spin in r²SCAN, by Hirshfeld's moments. r²SCAN tends to spread a hole, and to distort the film too little about it. It may find none where a hybrid would, and the hybrids' single points may bind one too weakly. That, or a missed form, would make the correlation energy U too low. So a hole was also relaxed in HSE06 directly, with the metals pushed back from one O near the defect, and the spin set there. It began from r²SCAN's lowest minimum, or from the form with no hole, and r²SCAN's starts may include its result. In \"HSE06, relaxed\", levels and comparisons between sites take the lower of the two forms, unless that hole went over 4.2 Å away. Where it's over 0.1 eV the lower, those comparisons leave out the other methods' values that involve this charge, as a film's means always do. They leave out those values in every method where HSE06's hole didn't stay at the defect, and r²SCAN's lies over 0.2 eV above one that spread or went elsewhere. A formation energy has the Fermi level at the same method's conduction edge, counts O from ½O₂ at rest, and has Kumagai and Oba's correction for a charge's images. A level (q/q′) is the Fermi level at which those charges' lowest forms tie. Unless they say otherwise, levels are counted from the same method's conduction edge in the perfect cell, with its atoms at rest, so a positive one is in the band. The valence edge is that cell's highest filled level, and a level under it means that the holes would rather be in the band. Two charges' forms may lie at different places, and what is calculated from both then includes the energy of that move. A site that has no such form, as one that traps nothing, has no value. At 30 sites of ten such defects in three compositions, r²SCAN's search was repeated with up to twice the starts and other random shakes. Of their 55 forms, 51 kept their energy within 0.05 eV. The other four differed by 0.3 to 0.5 eV (20 to 35% of r²SCAN's mean gap), two each way, so a search can miss a lower form. In cells four times as large, relaxed again in r²SCAN at the lower cutoff and with no new search, 55 formation energies moved by 0.13 eV, and 39 levels by 0.12 (root mean squares; both about 9% of that gap). Those of charged added O, of two holes and of two trapped electrons moved by up to 0.5. At the same structures, 16 r²SCAN levels differed in VASP by 0.04 eV, and 47 formation energies by 0.08 (root mean squares; 3 and 6% of that gap). From each method's conduction edge, 27 two-electron levels of added O, and of N, F or Cl in an O's place, lay on average 0.60 eV higher in r²SCAN than in the RPA with G₀W₀'s edge, and 0.42 higher in HSE06 (20 and 14% of G₀W₀'s gap). DD-PBE0's and HISS's differed from the RPA's by 2 and 4% of it (root mean squares). No energy or level of this defect in an amorphous film was compared with a measurement, so those and their trends with composition are unchecked. We found no sound measured energy of a peroxide of In, Ga or Zn. In crystals, the enthalpies of making Li₂O₂, SrO₂ and BaO₂ from their metals' oxides and O₂ were compared with measured ones, at 298 K and with r²SCAN's harmonic modes. HSE06's were too high by 0.29 eV for each added O (a root mean square; 49% of their size), which misses our bar of 0.2 eV, DD-PBE0's by 49%, HISS's by 41% and r²SCAN's by 27%. HSE06's changes between metals were off by 17% of the measured changes, within our bar of 50%. HSE06's gap of amorphous InGaZnO₄ is 21% under measured ones, and DD-PBE0's and HISS's are 8 to 9% over."], "members": [{"member": "cell 1, site 102", "note": "A form of it settled lower while its hops were searched.", "r²SCAN": 0.46, "HSE06": 1.44, "DD-PBE0": 1.87, "HISS": 2.24, "HSE06, relaxed": 1.5}, {"member": "cell 1, site 148", "r²SCAN": 0.78, "HSE06": 1.45, "DD-PBE0": 1.87, "HISS": 1.95, "HSE06, relaxed": 1.48}, {"member": "cell 2, site 144", "r²SCAN": 0.51, "HSE06": 1.02, "DD-PBE0": 1.43, "HISS": 1.36, "HSE06, relaxed": 1.09}, {"member": "cell 2, site 76", "note": "Its defect led to a lower form of the cell.", "r²SCAN": 0.12, "HSE06": 0.83, "DD-PBE0": 1.24, "HISS": 1.29, "HSE06, relaxed": 0.87}, {"member": "cell 3, site 142", "r²SCAN": 0.74, "HSE06": 1.4, "DD-PBE0": 1.81, "HISS": 1.85, "HSE06, relaxed": 1.39}, {"member": "cell 3, site 144", "r²SCAN": 0.44, "HSE06": 1.1, "DD-PBE0": 1.51, "HISS": 1.56, "HSE06, relaxed": 1.1}, {"member": "cell 4, site 122", "note": "A form of it settled lower while its hops were searched.", "r²SCAN": 0.63, "HSE06": 1.23, "DD-PBE0": 1.64, "HISS": 1.61, "HSE06, relaxed": 1.25}, {"member": "cell 4, site 170", "r²SCAN": 0.74, "HSE06": 1.39, "DD-PBE0": 1.8, "HISS": 1.79, "HSE06, relaxed": 1.39}, {"member": "cell 5, site 78", "r²SCAN": 0.47, "HSE06": 1.21, "DD-PBE0": 1.63, "HISS": 1.79, "HSE06, relaxed": 1.21}, {"member": "cell 5, site 89", "note": "Its charges' forms lie 3.3 Å apart. A form of it settled lower while its hops were searched.", "r²SCAN": 0.47, "HSE06": 1.17, "DD-PBE0": 1.59, "HISS": 1.72, "HSE06, relaxed": 1.15}, {"member": "cell 6, site 169", "note": "Its defect led to a lower form of the cell.", "HSE06, relaxed": 0.83}, {"member": "cell 6, site 172", "r²SCAN": 0.34, "HSE06": 0.96, "DD-PBE0": 1.36, "HISS": 1.35, "HSE06, relaxed": 1.0}, {"member": "cell 7, site 149", "r²SCAN": 0.55, "HSE06": 1.21, "DD-PBE0": 1.62, "HISS": 1.59, "HSE06, relaxed": 1.23}, {"member": "cell 7, site 162", "r²SCAN": 0.52, "HSE06": 1.18, "DD-PBE0": 1.59, "HISS": 1.62, "HSE06, relaxed": 1.22}, {"member": "cell 8, site 176", "note": "A form of it settled lower while its hops were searched.", "r²SCAN": 0.58, "HSE06": 1.25, "DD-PBE0": 1.67, "HISS": 1.73, "HSE06, relaxed": 1.25}, {"member": "cell 8, site 91", "note": "A form of it settled lower while its hops were searched.", "r²SCAN": 0.39, "HSE06": 1.0, "DD-PBE0": 1.4, "HISS": 1.33, "HSE06, relaxed": 1.0}], "agreement": {"margin": 0.05, "all methods": {"on_each_member's_sign": {"agree": 15, "disagree": 0}, "on_each_pair's_order": {"agree": 61, "disagree": 14, "too_close_to_tell": 30}}, "r²SCAN against HSE06, relaxed": {"on_each_member's_sign": {"agree": 15, "disagree": 0}, "on_each_pair's_order": {"agree": 70, "disagree": 6, "too_close_to_tell": 29}, "mean_difference": -0.693, "mean_absolute_difference_as_percent_of_the_mean_size": 57.3, "mean_absolute_difference_in_changes_between_members_as_percent_of_their_mean_size": 45.6}, "HSE06 against HSE06, relaxed": {"on_each_member's_sign": {"agree": 15, "disagree": 0}, "on_each_pair's_order": {"agree": 83, "disagree": 0, "too_close_to_tell": 22}, "mean_difference": -0.0193, "mean_absolute_difference_as_percent_of_the_mean_size": 1.9, "mean_absolute_difference_in_changes_between_members_as_percent_of_their_mean_size": 14.5}, "DD-PBE0 against HSE06, relaxed": {"on_each_member's_sign": {"agree": 15, "disagree": 0}, "on_each_pair's_order": {"agree": 85, "disagree": 0, "too_close_to_tell": 20}, "mean_difference": 0.393, "mean_absolute_difference_as_percent_of_the_mean_size": 32.5, "mean_absolute_difference_in_changes_between_members_as_percent_of_their_mean_size": 15.1}, "HISS against HSE06, relaxed": {"on_each_member's_sign": {"agree": 15, "disagree": 0}, "on_each_pair's_order": {"agree": 80, "disagree": 3, "too_close_to_tell": 22}, "mean_difference": 0.443, "mean_absolute_difference_as_percent_of_the_mean_size": 36.7, "mean_absolute_difference_in_changes_between_members_as_percent_of_their_mean_size": 61.9}}}, {"quantity": "the correlation energy U, which is the second electron's level less the first's, in eV", "methods_and_checks": ["Plane-wave PAW DFT in our DFT code, in periodic amorphous cells of about 72 metal atoms that a learned potential quenched and r²SCAN relaxed. r²SCAN found the structures, and the hybrids are single points there. DD-PBE0 has 1/ε∞ of exact exchange, and HISS is a double range-separated hybrid. Each site is an O that was chosen at random, apart from its cell's others. \"HSE06, relaxed\" is no single point, but has each structure converged again in HSE06. At each charge DFT relaxed starting structures about the site. Where a first round of those gave a form of the wanted sort, with an even number of electrons, a learned potential proposed more. The lowest form of that sort was taken, which needn't be the lowest in the cell. Where hops were searched, it then settled, step by step, into any lower minimum that it reaches with its charge kept, either over less than 0.2 eV or, if that minimum is no hop away, by a way no higher than its lowest hop. The film wasn't annealed about it. At −2 the added O is an oxide ion like the rest, and is taken to be the one that is left over when all O are matched to the perfect film's sites by the least movement. At 0 two O are bonded, as a peroxide. The first starts lay within about 3.5 Å of the chosen O, and were followed wherever they relaxed to. The charge −1, which has one hole within 4.2 Å of the added O, was searched from their forms. A single hole counts as trapped if two atoms have at least 0.45 of its spin in r²SCAN, by Hirshfeld's moments. r²SCAN tends to spread a hole, and to distort the film too little about it. It may find none where a hybrid would, and the hybrids' single points may bind one too weakly. That, or a missed form, would make the correlation energy U too low. So a hole was also relaxed in HSE06 directly, with the metals pushed back from one O near the defect, and the spin set there. It began from r²SCAN's lowest minimum, or from the form with no hole, and r²SCAN's starts may include its result. In \"HSE06, relaxed\", levels and comparisons between sites take the lower of the two forms, unless that hole went over 4.2 Å away. Where it's over 0.1 eV the lower, those comparisons leave out the other methods' values that involve this charge, as a film's means always do. They leave out those values in every method where HSE06's hole didn't stay at the defect, and r²SCAN's lies over 0.2 eV above one that spread or went elsewhere. A formation energy has the Fermi level at the same method's conduction edge, counts O from ½O₂ at rest, and has Kumagai and Oba's correction for a charge's images. A level (q/q′) is the Fermi level at which those charges' lowest forms tie. Unless they say otherwise, levels are counted from the same method's conduction edge in the perfect cell, with its atoms at rest, so a positive one is in the band. The valence edge is that cell's highest filled level, and a level under it means that the holes would rather be in the band. Two charges' forms may lie at different places, and what is calculated from both then includes the energy of that move. A site that has no such form, as one that traps nothing, has no value. At 30 sites of ten such defects in three compositions, r²SCAN's search was repeated with up to twice the starts and other random shakes. Of their 55 forms, 51 kept their energy within 0.05 eV. The other four differed by 0.3 to 0.5 eV (20 to 35% of r²SCAN's mean gap), two each way, so a search can miss a lower form. In cells four times as large, relaxed again in r²SCAN at the lower cutoff and with no new search, 55 formation energies moved by 0.13 eV, and 39 levels by 0.12 (root mean squares; both about 9% of that gap). Those of charged added O, of two holes and of two trapped electrons moved by up to 0.5. At the same structures, 16 r²SCAN levels differed in VASP by 0.04 eV, and 47 formation energies by 0.08 (root mean squares; 3 and 6% of that gap). From each method's conduction edge, 27 two-electron levels of added O, and of N, F or Cl in an O's place, lay on average 0.60 eV higher in r²SCAN than in the RPA with G₀W₀'s edge, and 0.42 higher in HSE06 (20 and 14% of G₀W₀'s gap). DD-PBE0's and HISS's differed from the RPA's by 2 and 4% of it (root mean squares). No energy or level of this defect in an amorphous film was compared with a measurement, so those and their trends with composition are unchecked. We found no sound measured energy of a peroxide of In, Ga or Zn. In crystals, the enthalpies of making Li₂O₂, SrO₂ and BaO₂ from their metals' oxides and O₂ were compared with measured ones, at 298 K and with r²SCAN's harmonic modes. HSE06's were too high by 0.29 eV for each added O (a root mean square; 49% of their size), which misses our bar of 0.2 eV, DD-PBE0's by 49%, HISS's by 41% and r²SCAN's by 27%. HSE06's changes between metals were off by 17% of the measured changes, within our bar of 50%. HSE06's gap of amorphous InGaZnO₄ is 21% under measured ones, and DD-PBE0's and HISS's are 8 to 9% over."], "members": [{"member": "cell 1, site 102", "note": "Its charges' forms lie up to 2.2 Å apart. A form of it settled lower while its hops were searched.", "r²SCAN": -0.55, "HSE06": -0.5, "DD-PBE0": -0.46, "HISS": 0.03, "HSE06, relaxed": -0.48}, {"member": "cell 1, site 148", "note": "Its charges' forms lie up to 2.5 Å apart.", "r²SCAN": -0.11, "HSE06": -0.51, "DD-PBE0": -0.51, "HISS": -0.54, "HSE06, relaxed": -0.51}, {"member": "cell 2, site 144", "note": "Its charges' forms lie up to 2.7 Å apart.", "r²SCAN": -0.74, "HSE06": -1.19, "DD-PBE0": -1.19, "HISS": -1.19, "HSE06, relaxed": -1.2}, {"member": "cell 2, site 76", "note": "Its defect led to a lower form of the cell.", "r²SCAN": -1.24, "HSE06": -1.64, "DD-PBE0": -1.65, "HISS": -1.78, "HSE06, relaxed": -1.68}, {"member": "cell 3, site 142", "note": "Its charges' forms lie up to 4.7 Å apart.", "r²SCAN": -0.23, "HSE06": -0.8, "DD-PBE0": -0.82, "HISS": -1.05, "HSE06, relaxed": -0.83}, {"member": "cell 3, site 144", "note": "Its charges' forms lie up to 3.7 Å apart.", "r²SCAN": -0.72, "HSE06": -1.23, "DD-PBE0": -1.24, "HISS": -1.47, "HSE06, relaxed": -1.19}, {"member": "cell 4, site 122", "note": "A form of it settled lower while its hops were searched.", "r²SCAN": 0.07, "HSE06": -0.4, "DD-PBE0": -0.4, "HISS": -0.53, "HSE06, relaxed": -0.43}, {"member": "cell 4, site 170", "note": "Its charges' forms lie up to 6.9 Å apart.", "r²SCAN": -0.34, "HSE06": -0.76, "DD-PBE0": -0.77, "HISS": -1.0, "HSE06, relaxed": -0.8}, {"member": "cell 5, site 78", "note": "Its charges' forms lie up to 2.4 Å apart.", "r²SCAN": -0.71, "HSE06": -0.98, "DD-PBE0": -0.96, "HISS": -0.87, "HSE06, relaxed": -0.97}, {"member": "cell 5, site 89", "note": "Its charges' forms lie up to 3.3 Å apart. A form of it settled lower while its hops were searched.", "r²SCAN": -0.56, "HSE06": -0.96, "DD-PBE0": -0.95, "HISS": -0.9, "HSE06, relaxed": -0.98}, {"member": "cell 6, site 169", "note": "Its defect led to a lower form of the cell. Its charges' forms lie up to 2.9 Å apart.", "HSE06, relaxed": -1.59}, {"member": "cell 6, site 172", "note": "Its charges' forms lie up to 7.5 Å apart.", "r²SCAN": -0.74, "HSE06": -1.22, "DD-PBE0": -1.24, "HISS": -1.36, "HSE06, relaxed": -1.15}, {"member": "cell 7, site 149", "note": "Its charges' forms lie up to 4.9 Å apart.", "r²SCAN": -0.34, "HSE06": -0.79, "DD-PBE0": -0.8, "HISS": -0.98, "HSE06, relaxed": -0.81}, {"member": "cell 7, site 162", "note": "Its charges' forms lie up to 6.7 Å apart.", "r²SCAN": -0.02, "HSE06": -0.44, "DD-PBE0": -0.45, "HISS": -0.5, "HSE06, relaxed": -0.45}, {"member": "cell 8, site 176", "note": "Its charges' forms lie up to 4.9 Å apart. A form of it settled lower while its hops were searched.", "r²SCAN": -0.57, "HSE06": -1.09, "DD-PBE0": -1.08, "HISS": -1.26, "HSE06, relaxed": -1.08}, {"member": "cell 8, site 91", "note": "Its charges' forms lie up to 4.3 Å apart. A form of it settled lower while its hops were searched.", "r²SCAN": -1.12, "HSE06": -1.59, "DD-PBE0": -1.61, "HISS": -1.88, "HSE06, relaxed": -1.57}], "agreement": {"margin": 0.05, "all methods": {"on_each_member's_sign": {"agree": 12, "disagree": 1, "too_close_to_tell": 2}, "on_each_pair's_order": {"agree": 74, "disagree": 16, "too_close_to_tell": 15}}, "r²SCAN against HSE06, relaxed": {"on_each_member's_sign": {"agree": 13, "disagree": 1, "too_close_to_tell": 1}, "on_each_pair's_order": {"agree": 84, "disagree": 4, "too_close_to_tell": 17}, "mean_difference": 0.414, "mean_absolute_difference_as_percent_of_the_mean_size": 44.9, "mean_absolute_difference_in_changes_between_members_as_percent_of_their_mean_size": 30.4}, "HSE06 against HSE06, relaxed": {"on_each_member's_sign": {"agree": 15, "disagree": 0}, "on_each_pair's_order": {"agree": 93, "disagree": 0, "too_close_to_tell": 12}, "mean_difference": 0.002, "mean_absolute_difference_as_percent_of_the_mean_size": 2.6, "mean_absolute_difference_in_changes_between_members_as_percent_of_their_mean_size": 7.9}, "DD-PBE0 against HSE06, relaxed": {"on_each_member's_sign": {"agree": 15, "disagree": 0}, "on_each_pair's_order": {"agree": 93, "disagree": 0, "too_close_to_tell": 12}, "mean_difference": 0.0, "mean_absolute_difference_as_percent_of_the_mean_size": 2.5, "mean_absolute_difference_in_changes_between_members_as_percent_of_their_mean_size": 7.9}, "HISS against HSE06, relaxed": {"on_each_member's_sign": {"agree": 14, "disagree": 0, "too_close_to_tell": 1}, "on_each_pair's_order": {"agree": 84, "disagree": 8, "too_close_to_tell": 13}, "mean_difference": -0.0767, "mean_absolute_difference_as_percent_of_the_mean_size": 18.0, "mean_absolute_difference_in_changes_between_members_as_percent_of_their_mean_size": 47.8}}}, {"quantity": "the formation energy at charge 0, in eV", "methods_and_checks": ["Plane-wave PAW DFT in our DFT code, in periodic amorphous cells of about 72 metal atoms that a learned potential quenched and r²SCAN relaxed. r²SCAN found the structures, and the hybrids are single points there. DD-PBE0 has 1/ε∞ of exact exchange, and HISS is a double range-separated hybrid. Each site is an O that was chosen at random, apart from its cell's others. \"HSE06, relaxed\" is no single point, but has each structure converged again in HSE06. At each charge DFT relaxed starting structures about the site. Where a first round of those gave a form of the wanted sort, with an even number of electrons, a learned potential proposed more. The lowest form of that sort was taken, which needn't be the lowest in the cell. Where hops were searched, it then settled, step by step, into any lower minimum that it reaches with its charge kept, either over less than 0.2 eV or, if that minimum is no hop away, by a way no higher than its lowest hop. The film wasn't annealed about it. At −2 the added O is an oxide ion like the rest, and is taken to be the one that is left over when all O are matched to the perfect film's sites by the least movement. At 0 two O are bonded, as a peroxide. The first starts lay within about 3.5 Å of the chosen O, and were followed wherever they relaxed to. The charge −1, which has one hole within 4.2 Å of the added O, was searched from their forms. A single hole counts as trapped if two atoms have at least 0.45 of its spin in r²SCAN, by Hirshfeld's moments. r²SCAN tends to spread a hole, and to distort the film too little about it. It may find none where a hybrid would, and the hybrids' single points may bind one too weakly. That, or a missed form, would make the correlation energy U too low. So a hole was also relaxed in HSE06 directly, with the metals pushed back from one O near the defect, and the spin set there. It began from r²SCAN's lowest minimum, or from the form with no hole, and r²SCAN's starts may include its result. In \"HSE06, relaxed\", levels and comparisons between sites take the lower of the two forms, unless that hole went over 4.2 Å away. Where it's over 0.1 eV the lower, those comparisons leave out the other methods' values that involve this charge, as a film's means always do. They leave out those values in every method where HSE06's hole didn't stay at the defect, and r²SCAN's lies over 0.2 eV above one that spread or went elsewhere. A formation energy has the Fermi level at the same method's conduction edge, counts O from ½O₂ at rest, and has Kumagai and Oba's correction for a charge's images. A level (q/q′) is the Fermi level at which those charges' lowest forms tie. Unless they say otherwise, levels are counted from the same method's conduction edge in the perfect cell, with its atoms at rest, so a positive one is in the band. The valence edge is that cell's highest filled level, and a level under it means that the holes would rather be in the band. Two charges' forms may lie at different places, and what is calculated from both then includes the energy of that move. A site that has no such form, as one that traps nothing, has no value. At 30 sites of ten such defects in three compositions, r²SCAN's search was repeated with up to twice the starts and other random shakes. Of their 55 forms, 51 kept their energy within 0.05 eV. The other four differed by 0.3 to 0.5 eV (20 to 35% of r²SCAN's mean gap), two each way, so a search can miss a lower form. In cells four times as large, relaxed again in r²SCAN at the lower cutoff and with no new search, 55 formation energies moved by 0.13 eV, and 39 levels by 0.12 (root mean squares; both about 9% of that gap). Those of charged added O, of two holes and of two trapped electrons moved by up to 0.5. At the same structures, 16 r²SCAN levels differed in VASP by 0.04 eV, and 47 formation energies by 0.08 (root mean squares; 3 and 6% of that gap). From each method's conduction edge, 27 two-electron levels of added O, and of N, F or Cl in an O's place, lay on average 0.60 eV higher in r²SCAN than in the RPA with G₀W₀'s edge, and 0.42 higher in HSE06 (20 and 14% of G₀W₀'s gap). DD-PBE0's and HISS's differed from the RPA's by 2 and 4% of it (root mean squares). No energy or level of this defect in an amorphous film was compared with a measurement, so those and their trends with composition are unchecked. We found no sound measured energy of a peroxide of In, Ga or Zn. In crystals, the enthalpies of making Li₂O₂, SrO₂ and BaO₂ from their metals' oxides and O₂ were compared with measured ones, at 298 K and with r²SCAN's harmonic modes. HSE06's were too high by 0.29 eV for each added O (a root mean square; 49% of their size), which misses our bar of 0.2 eV, DD-PBE0's by 49%, HISS's by 41% and r²SCAN's by 27%. HSE06's changes between metals were off by 17% of the measured changes, within our bar of 50%. HSE06's gap of amorphous InGaZnO₄ is 21% under measured ones, and DD-PBE0's and HISS's are 8 to 9% over."], "members": [{"member": "cell 1, site 102", "r²SCAN": 0.91, "HSE06": 1.04, "DD-PBE0": 1.04, "HISS": 0.93, "HSE06, relaxed": 1.04}, {"member": "cell 1, site 148", "r²SCAN": 0.61, "HSE06": 0.71, "DD-PBE0": 0.7, "HISS": 0.53, "HSE06, relaxed": 0.69}, {"member": "cell 2, site 144", "r²SCAN": 0.69, "HSE06": 0.84, "DD-PBE0": 0.84, "HISS": 0.77, "HSE06, relaxed": 0.77}, {"member": "cell 2, site 76", "note": "Its defect led to a lower form of the cell.", "r²SCAN": 0.52, "HSE06": 0.72, "DD-PBE0": 0.71, "HISS": 0.71, "HSE06, relaxed": 0.73}, {"member": "cell 3, site 142", "r²SCAN": 0.97, "HSE06": 1.09, "DD-PBE0": 1.08, "HISS": 0.95, "HSE06, relaxed": 1.07}, {"member": "cell 3, site 144", "r²SCAN": 0.79, "HSE06": 0.89, "DD-PBE0": 0.88, "HISS": 0.68, "HSE06, relaxed": 0.89}, {"member": "cell 4, site 122", "r²SCAN": 1.1, "HSE06": 1.12, "DD-PBE0": 1.12, "HISS": 0.95, "HSE06, relaxed": 1.09}, {"member": "cell 4, site 170", "r²SCAN": 0.9, "HSE06": 0.99, "DD-PBE0": 0.98, "HISS": 0.85, "HSE06, relaxed": 0.96}, {"member": "cell 5, site 78", "r²SCAN": 0.74, "HSE06": 0.88, "DD-PBE0": 0.87, "HISS": 0.72, "HSE06, relaxed": 0.86}, {"member": "cell 5, site 89", "r²SCAN": 0.88, "HSE06": 0.98, "DD-PBE0": 0.97, "HISS": 0.81, "HSE06, relaxed": 0.97}, {"member": "cell 6, site 169", "note": "Its defect led to a lower form of the cell.", "r²SCAN": 0.54, "HSE06": 0.6, "DD-PBE0": 0.6, "HISS": 0.45, "HSE06, relaxed": 0.6}, {"member": "cell 6, site 172", "r²SCAN": 0.8, "HSE06": 0.95, "DD-PBE0": 0.94, "HISS": 0.81, "HSE06, relaxed": 0.94}, {"member": "cell 7, site 149", "r²SCAN": 0.74, "HSE06": 0.9, "DD-PBE0": 0.89, "HISS": 0.82, "HSE06, relaxed": 0.89}, {"member": "cell 7, site 162", "r²SCAN": 1.11, "HSE06": 1.23, "DD-PBE0": 1.22, "HISS": 1.08, "HSE06, relaxed": 1.22}, {"member": "cell 8, site 176", "r²SCAN": 0.83, "HSE06": 0.96, "DD-PBE0": 0.95, "HISS": 0.84, "HSE06, relaxed": 0.95}, {"member": "cell 8, site 91", "r²SCAN": 0.91, "HSE06": 1.02, "DD-PBE0": 1.01, "HISS": 0.89, "HSE06, relaxed": 1.02}], "agreement": {"margin": 0.05, "all methods": {"on_each_member's_sign": {"agree": 16, "disagree": 0}, "on_each_pair's_order": {"agree": 84, "disagree": 2, "too_close_to_tell": 34}}, "HSE06 against r²SCAN": {"on_each_member's_sign": {"agree": 16, "disagree": 0}, "on_each_pair's_order": {"agree": 95, "disagree": 0, "too_close_to_tell": 25}, "mean_difference": 0.117, "mean_absolute_difference_as_percent_of_the_mean_size": 14.4, "mean_absolute_difference_in_changes_between_members_as_percent_of_their_mean_size": 23.0}, "DD-PBE0 against r²SCAN": {"on_each_member's_sign": {"agree": 16, "disagree": 0}, "on_each_pair's_order": {"agree": 95, "disagree": 0, "too_close_to_tell": 25}, "mean_difference": 0.11, "mean_absolute_difference_as_percent_of_the_mean_size": 13.5, "mean_absolute_difference_in_changes_between_members_as_percent_of_their_mean_size": 22.5}, "HISS against r²SCAN": {"on_each_member's_sign": {"agree": 16, "disagree": 0}, "on_each_pair's_order": {"agree": 86, "disagree": 2, "too_close_to_tell": 32}, "mean_difference": -0.0156, "mean_absolute_difference_as_percent_of_the_mean_size": 7.9, "mean_absolute_difference_in_changes_between_members_as_percent_of_their_mean_size": 46.1}, "HSE06, relaxed against r²SCAN": {"on_each_member's_sign": {"agree": 16, "disagree": 0}, "on_each_pair's_order": {"agree": 93, "disagree": 0, "too_close_to_tell": 27}, "mean_difference": 0.103, "mean_absolute_difference_as_percent_of_the_mean_size": 12.8, "mean_absolute_difference_in_changes_between_members_as_percent_of_their_mean_size": 25.7}}}, {"quantity": "the formation energy at charge −1, in eV", "methods_and_checks": ["Plane-wave PAW DFT in our DFT code, in periodic amorphous cells of about 72 metal atoms that a learned potential quenched and r²SCAN relaxed. r²SCAN found the structures, and the hybrids are single points there. DD-PBE0 has 1/ε∞ of exact exchange, and HISS is a double range-separated hybrid. Each site is an O that was chosen at random, apart from its cell's others. \"HSE06, relaxed\" is no single point, but has each structure converged again in HSE06. At each charge DFT relaxed starting structures about the site. Where a first round of those gave a form of the wanted sort, with an even number of electrons, a learned potential proposed more. The lowest form of that sort was taken, which needn't be the lowest in the cell. Where hops were searched, it then settled, step by step, into any lower minimum that it reaches with its charge kept, either over less than 0.2 eV or, if that minimum is no hop away, by a way no higher than its lowest hop. The film wasn't annealed about it. At −2 the added O is an oxide ion like the rest, and is taken to be the one that is left over when all O are matched to the perfect film's sites by the least movement. At 0 two O are bonded, as a peroxide. The first starts lay within about 3.5 Å of the chosen O, and were followed wherever they relaxed to. The charge −1, which has one hole within 4.2 Å of the added O, was searched from their forms. A single hole counts as trapped if two atoms have at least 0.45 of its spin in r²SCAN, by Hirshfeld's moments. r²SCAN tends to spread a hole, and to distort the film too little about it. It may find none where a hybrid would, and the hybrids' single points may bind one too weakly. That, or a missed form, would make the correlation energy U too low. So a hole was also relaxed in HSE06 directly, with the metals pushed back from one O near the defect, and the spin set there. It began from r²SCAN's lowest minimum, or from the form with no hole, and r²SCAN's starts may include its result. In \"HSE06, relaxed\", levels and comparisons between sites take the lower of the two forms, unless that hole went over 4.2 Å away. Where it's over 0.1 eV the lower, those comparisons leave out the other methods' values that involve this charge, as a film's means always do. They leave out those values in every method where HSE06's hole didn't stay at the defect, and r²SCAN's lies over 0.2 eV above one that spread or went elsewhere. A formation energy has the Fermi level at the same method's conduction edge, counts O from ½O₂ at rest, and has Kumagai and Oba's correction for a charge's images. A level (q/q′) is the Fermi level at which those charges' lowest forms tie. Unless they say otherwise, levels are counted from the same method's conduction edge in the perfect cell, with its atoms at rest, so a positive one is in the band. The valence edge is that cell's highest filled level, and a level under it means that the holes would rather be in the band. Two charges' forms may lie at different places, and what is calculated from both then includes the energy of that move. A site that has no such form, as one that traps nothing, has no value. At 30 sites of ten such defects in three compositions, r²SCAN's search was repeated with up to twice the starts and other random shakes. Of their 55 forms, 51 kept their energy within 0.05 eV. The other four differed by 0.3 to 0.5 eV (20 to 35% of r²SCAN's mean gap), two each way, so a search can miss a lower form. In cells four times as large, relaxed again in r²SCAN at the lower cutoff and with no new search, 55 formation energies moved by 0.13 eV, and 39 levels by 0.12 (root mean squares; both about 9% of that gap). Those of charged added O, of two holes and of two trapped electrons moved by up to 0.5. At the same structures, 16 r²SCAN levels differed in VASP by 0.04 eV, and 47 formation energies by 0.08 (root mean squares; 3 and 6% of that gap). From each method's conduction edge, 27 two-electron levels of added O, and of N, F or Cl in an O's place, lay on average 0.60 eV higher in r²SCAN than in the RPA with G₀W₀'s edge, and 0.42 higher in HSE06 (20 and 14% of G₀W₀'s gap). DD-PBE0's and HISS's differed from the RPA's by 2 and 4% of it (root mean squares). No energy or level of this defect in an amorphous film was compared with a measurement, so those and their trends with composition are unchecked. We found no sound measured energy of a peroxide of In, Ga or Zn. In crystals, the enthalpies of making Li₂O₂, SrO₂ and BaO₂ from their metals' oxides and O₂ were compared with measured ones, at 298 K and with r²SCAN's harmonic modes. HSE06's were too high by 0.29 eV for each added O (a root mean square; 49% of their size), which misses our bar of 0.2 eV, DD-PBE0's by 49%, HISS's by 41% and r²SCAN's by 27%. HSE06's changes between metals were off by 17% of the measured changes, within our bar of 50%. HSE06's gap of amorphous InGaZnO₄ is 21% under measured ones, and DD-PBE0's and HISS's are 8 to 9% over."], "members": [{"member": "cell 1, site 102", "note": "Its own metals are In4.", "r²SCAN": 0.66, "HSE06": 0.72, "DD-PBE0": 0.37, "HISS": -0.08, "HSE06, relaxed": 0.69}, {"member": "cell 1, site 148", "note": "Its own metals are In3.", "r²SCAN": 0.24, "HSE06": 0.41, "DD-PBE0": 0.07, "HISS": -0.2, "HSE06, relaxed": 0.35}, {"member": "cell 2, site 144", "note": "Its own metals are In3.", "r²SCAN": 0.63, "HSE06": 0.77, "DD-PBE0": 0.43, "HISS": 0.11, "HSE06, relaxed": 0.67}, {"member": "cell 2, site 76", "note": "Its own metals are In2Ga. Its defect led to a lower form of the cell.", "r²SCAN": 0.61, "HSE06": 0.96, "DD-PBE0": 0.63, "HISS": 0.64, "HSE06, relaxed": 0.91}, {"member": "cell 3, site 142", "note": "Its own metals are InGa2.", "r²SCAN": 0.67, "HSE06": 1.02, "DD-PBE0": 0.7, "HISS": 0.65, "HSE06, relaxed": 0.98}, {"member": "cell 3, site 144", "note": "Its own metals are In2Ga.", "r²SCAN": 0.67, "HSE06": 0.96, "DD-PBE0": 0.63, "HISS": 0.51, "HSE06, relaxed": 0.87}, {"member": "cell 4, site 122", "note": "Its own metals are In3Ga.", "r²SCAN": 0.36, "HSE06": 0.51, "DD-PBE0": 0.17, "HISS": -0.1, "HSE06, relaxed": 0.47}, {"member": "cell 4, site 170", "note": "Its own metals are In2Ga.", "r²SCAN": 0.69, "HSE06": 0.89, "DD-PBE0": 0.56, "HISS": 0.45, "HSE06, relaxed": 0.86}, {"member": "cell 5, site 78", "note": "Its own metals are In4.", "r²SCAN": 0.67, "HSE06": 0.85, "DD-PBE0": 0.51, "HISS": 0.23, "HSE06, relaxed": 0.81}, {"member": "cell 5, site 89", "note": "Its own metals are In3.", "r²SCAN": 0.67, "HSE06": 0.9, "DD-PBE0": 0.55, "HISS": 0.29, "HSE06, relaxed": 0.87}, {"member": "cell 6, site 169", "note": "Its own metals are In2Ga. Its defect led to a lower form of the cell.", "HSE06, relaxed": 0.57}, {"member": "cell 6, site 172", "note": "Its own metals are In4.", "r²SCAN": 0.49, "HSE06": 0.76, "DD-PBE0": 0.44, "HISS": 0.24, "HSE06, relaxed": 0.69}, {"member": "cell 7, site 149", "note": "Its own metals are In3.", "r²SCAN": 0.37, "HSE06": 0.63, "DD-PBE0": 0.3, "HISS": 0.14, "HSE06, relaxed": 0.59}, {"member": "cell 7, site 162", "note": "Its own metals are In4.", "r²SCAN": 0.39, "HSE06": 0.58, "DD-PBE0": 0.24, "HISS": -0.05, "HSE06, relaxed": 0.55}, {"member": "cell 8, site 176", "note": "Its own metals are In4.", "r²SCAN": 0.66, "HSE06": 1.0, "DD-PBE0": 0.67, "HISS": 0.6, "HSE06, relaxed": 0.96}, {"member": "cell 8, site 91", "note": "Its own metals are In2Ga2.", "r²SCAN": 1.1, "HSE06": 1.32, "DD-PBE0": 0.99, "HISS": 0.86, "HSE06, relaxed": 1.28}], "agreement": {"margin": 0.05, "all methods": {"on_each_member's_sign": {"agree": 11, "disagree": 3, "too_close_to_tell": 1}, "on_each_pair's_order": {"agree": 59, "disagree": 7, "too_close_to_tell": 39}}, "r²SCAN against HSE06, relaxed": {"on_each_member's_sign": {"agree": 15, "disagree": 0}, "on_each_pair's_order": {"agree": 66, "disagree": 1, "too_close_to_tell": 38}, "mean_difference": -0.178, "mean_absolute_difference_as_percent_of_the_mean_size": 23.1, "mean_absolute_difference_in_changes_between_members_as_percent_of_their_mean_size": 37.1}, "HSE06 against HSE06, relaxed": {"on_each_member's_sign": {"agree": 15, "disagree": 0}, "on_each_pair's_order": {"agree": 90, "disagree": 0, "too_close_to_tell": 15}, "mean_difference": 0.0487, "mean_absolute_difference_as_percent_of_the_mean_size": 6.3, "mean_absolute_difference_in_changes_between_members_as_percent_of_their_mean_size": 8.6}, "DD-PBE0 against HSE06, relaxed": {"on_each_member's_sign": {"agree": 15, "disagree": 0}, "on_each_pair's_order": {"agree": 90, "disagree": 0, "too_close_to_tell": 15}, "mean_difference": -0.286, "mean_absolute_difference_as_percent_of_the_mean_size": 37.1, "mean_absolute_difference_in_changes_between_members_as_percent_of_their_mean_size": 10.8}, "HISS against HSE06, relaxed": {"on_each_member's_sign": {"agree": 11, "disagree": 3, "too_close_to_tell": 1}, "on_each_pair's_order": {"agree": 84, "disagree": 1, "too_close_to_tell": 20}, "mean_difference": -0.484, "mean_absolute_difference_as_percent_of_the_mean_size": 62.9, "mean_absolute_difference_in_changes_between_members_as_percent_of_their_mean_size": 56.7}}}, {"quantity": "the formation energy at charge −2, in eV", "methods_and_checks": ["Plane-wave PAW DFT in our DFT code, in periodic amorphous cells of about 72 metal atoms that a learned potential quenched and r²SCAN relaxed. r²SCAN found the structures, and the hybrids are single points there. DD-PBE0 has 1/ε∞ of exact exchange, and HISS is a double range-separated hybrid. Each site is an O that was chosen at random, apart from its cell's others. \"HSE06, relaxed\" is no single point, but has each structure converged again in HSE06. At each charge DFT relaxed starting structures about the site. Where a first round of those gave a form of the wanted sort, with an even number of electrons, a learned potential proposed more. The lowest form of that sort was taken, which needn't be the lowest in the cell. Where hops were searched, it then settled, step by step, into any lower minimum that it reaches with its charge kept, either over less than 0.2 eV or, if that minimum is no hop away, by a way no higher than its lowest hop. The film wasn't annealed about it. At −2 the added O is an oxide ion like the rest, and is taken to be the one that is left over when all O are matched to the perfect film's sites by the least movement. At 0 two O are bonded, as a peroxide. The first starts lay within about 3.5 Å of the chosen O, and were followed wherever they relaxed to. The charge −1, which has one hole within 4.2 Å of the added O, was searched from their forms. A single hole counts as trapped if two atoms have at least 0.45 of its spin in r²SCAN, by Hirshfeld's moments. r²SCAN tends to spread a hole, and to distort the film too little about it. It may find none where a hybrid would, and the hybrids' single points may bind one too weakly. That, or a missed form, would make the correlation energy U too low. So a hole was also relaxed in HSE06 directly, with the metals pushed back from one O near the defect, and the spin set there. It began from r²SCAN's lowest minimum, or from the form with no hole, and r²SCAN's starts may include its result. In \"HSE06, relaxed\", levels and comparisons between sites take the lower of the two forms, unless that hole went over 4.2 Å away. Where it's over 0.1 eV the lower, those comparisons leave out the other methods' values that involve this charge, as a film's means always do. They leave out those values in every method where HSE06's hole didn't stay at the defect, and r²SCAN's lies over 0.2 eV above one that spread or went elsewhere. A formation energy has the Fermi level at the same method's conduction edge, counts O from ½O₂ at rest, and has Kumagai and Oba's correction for a charge's images. A level (q/q′) is the Fermi level at which those charges' lowest forms tie. Unless they say otherwise, levels are counted from the same method's conduction edge in the perfect cell, with its atoms at rest, so a positive one is in the band. The valence edge is that cell's highest filled level, and a level under it means that the holes would rather be in the band. Two charges' forms may lie at different places, and what is calculated from both then includes the energy of that move. A site that has no such form, as one that traps nothing, has no value. At 30 sites of ten such defects in three compositions, r²SCAN's search was repeated with up to twice the starts and other random shakes. Of their 55 forms, 51 kept their energy within 0.05 eV. The other four differed by 0.3 to 0.5 eV (20 to 35% of r²SCAN's mean gap), two each way, so a search can miss a lower form. In cells four times as large, relaxed again in r²SCAN at the lower cutoff and with no new search, 55 formation energies moved by 0.13 eV, and 39 levels by 0.12 (root mean squares; both about 9% of that gap). Those of charged added O, of two holes and of two trapped electrons moved by up to 0.5. At the same structures, 16 r²SCAN levels differed in VASP by 0.04 eV, and 47 formation energies by 0.08 (root mean squares; 3 and 6% of that gap). From each method's conduction edge, 27 two-electron levels of added O, and of N, F or Cl in an O's place, lay on average 0.60 eV higher in r²SCAN than in the RPA with G₀W₀'s edge, and 0.42 higher in HSE06 (20 and 14% of G₀W₀'s gap). DD-PBE0's and HISS's differed from the RPA's by 2 and 4% of it (root mean squares). No energy or level of this defect in an amorphous film was compared with a measurement, so those and their trends with composition are unchecked. We found no sound measured energy of a peroxide of In, Ga or Zn. In crystals, the enthalpies of making Li₂O₂, SrO₂ and BaO₂ from their metals' oxides and O₂ were compared with measured ones, at 298 K and with r²SCAN's harmonic modes. HSE06's were too high by 0.29 eV for each added O (a root mean square; 49% of their size), which misses our bar of 0.2 eV, DD-PBE0's by 49%, HISS's by 41% and r²SCAN's by 27%. HSE06's changes between metals were off by 17% of the measured changes, within our bar of 50%. HSE06's gap of amorphous InGaZnO₄ is 21% under measured ones, and DD-PBE0's and HISS's are 8 to 9% over."], "members": [{"member": "cell 1, site 102", "note": "Its own metals are In4. A form of it settled lower while its hops were searched.", "r²SCAN": -0.13, "HSE06": -0.11, "DD-PBE0": -0.77, "HISS": -1.07, "HSE06, relaxed": -0.15}, {"member": "cell 1, site 148", "note": "Its own metals are In4.", "r²SCAN": -0.23, "HSE06": -0.4, "DD-PBE0": -1.06, "HISS": -1.47, "HSE06, relaxed": -0.5}, {"member": "cell 2, site 144", "note": "Its own metals are In3.", "r²SCAN": -0.17, "HSE06": -0.49, "DD-PBE0": -1.16, "HISS": -1.74, "HSE06, relaxed": -0.62}, {"member": "cell 2, site 76", "note": "Its own metals are In3Ga. Its defect led to a lower form of the cell.", "r²SCAN": -0.54, "HSE06": -0.44, "DD-PBE0": -1.1, "HISS": -1.21, "HSE06, relaxed": -0.58}, {"member": "cell 3, site 142", "note": "Its own metals are InGa2.", "r²SCAN": 0.13, "HSE06": 0.16, "DD-PBE0": -0.5, "HISS": -0.7, "HSE06, relaxed": 0.07}, {"member": "cell 3, site 144", "note": "Its own metals are In2Ga2.", "r²SCAN": -0.17, "HSE06": -0.2, "DD-PBE0": -0.86, "HISS": -1.14, "HSE06, relaxed": -0.34}, {"member": "cell 4, site 122", "note": "Its own metals are In3Ga. A form of it settled lower while its hops were searched.", "r²SCAN": -0.31, "HSE06": -0.51, "DD-PBE0": -1.17, "HISS": -1.68, "HSE06, relaxed": -0.57}, {"member": "cell 4, site 170", "note": "Its own metals are In3Ga.", "r²SCAN": 0.14, "HSE06": 0.03, "DD-PBE0": -0.63, "HISS": -0.94, "HSE06, relaxed": -0.04}, {"member": "cell 5, site 78", "note": "Its own metals are In4.", "r²SCAN": -0.11, "HSE06": -0.14, "DD-PBE0": -0.81, "HISS": -1.13, "HSE06, relaxed": -0.22}, {"member": "cell 5, site 89", "note": "Its own metals are In4. A form of it settled lower while its hops were searched.", "r²SCAN": -0.11, "HSE06": -0.15, "DD-PBE0": -0.81, "HISS": -1.13, "HSE06, relaxed": -0.22}, {"member": "cell 6, site 169", "note": "Its own metals are In2Ga. Its defect led to a lower form of the cell.", "r²SCAN": -0.8, "HSE06": -0.99, "DD-PBE0": -1.65, "HISS": -2.06, "HSE06, relaxed": -1.05}, {"member": "cell 6, site 172", "note": "Its own metals are In4.", "r²SCAN": -0.56, "HSE06": -0.65, "DD-PBE0": -1.31, "HISS": -1.7, "HSE06, relaxed": -0.71}, {"member": "cell 7, site 149", "note": "Its own metals are In3.", "r²SCAN": -0.35, "HSE06": -0.43, "DD-PBE0": -1.09, "HISS": -1.52, "HSE06, relaxed": -0.51}, {"member": "cell 7, site 162", "note": "Its own metals are In4.", "r²SCAN": -0.35, "HSE06": -0.51, "DD-PBE0": -1.18, "HISS": -1.67, "HSE06, relaxed": -0.57}, {"member": "cell 8, site 176", "note": "Its own metals are In4. A form of it settled lower while its hops were searched.", "r²SCAN": -0.09, "HSE06": -0.04, "DD-PBE0": -0.69, "HISS": -0.9, "HSE06, relaxed": -0.11}, {"member": "cell 8, site 91", "note": "Its own metals are In2Ga2. A form of it settled lower while its hops were searched.", "r²SCAN": 0.16, "HSE06": 0.02, "DD-PBE0": -0.64, "HISS": -1.03, "HSE06, relaxed": -0.04}], "agreement": {"margin": 0.05, "all methods": {"on_each_member's_sign": {"agree": 12, "disagree": 3, "too_close_to_tell": 1}, "on_each_pair's_order": {"agree": 86, "disagree": 10, "too_close_to_tell": 24}}, "HSE06 against r²SCAN": {"on_each_member's_sign": {"agree": 13, "disagree": 0, "too_close_to_tell": 3}, "on_each_pair's_order": {"agree": 93, "disagree": 4, "too_close_to_tell": 23}, "mean_difference": -0.085, "mean_absolute_difference_as_percent_of_the_mean_size": 40.5, "mean_absolute_difference_in_changes_between_members_as_percent_of_their_mean_size": 42.4}, "DD-PBE0 against r²SCAN": {"on_each_member's_sign": {"agree": 13, "disagree": 3}, "on_each_pair's_order": {"agree": 91, "disagree": 5, "too_close_to_tell": 24}, "mean_difference": -0.746, "mean_absolute_difference_as_percent_of_the_mean_size": 274.5, "mean_absolute_difference_in_changes_between_members_as_percent_of_their_mean_size": 43.3}, "HISS against r²SCAN": {"on_each_member's_sign": {"agree": 13, "disagree": 3}, "on_each_pair's_order": {"agree": 86, "disagree": 10, "too_close_to_tell": 24}, "mean_difference": -1.1, "mean_absolute_difference_as_percent_of_the_mean_size": 404.6, "mean_absolute_difference_in_changes_between_members_as_percent_of_their_mean_size": 89.3}, "HSE06, relaxed against r²SCAN": {"on_each_member's_sign": {"agree": 14, "disagree": 0, "too_close_to_tell": 2}, "on_each_pair's_order": {"agree": 96, "disagree": 2, "too_close_to_tell": 22}, "mean_difference": -0.167, "mean_absolute_difference_as_percent_of_the_mean_size": 61.4, "mean_absolute_difference_in_changes_between_members_as_percent_of_their_mean_size": 41.9}}}]}